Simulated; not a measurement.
{"formula": "Zr2PdPtCu2Al2", "space_group": "P-4m2", "property": "relaxed structure and formation energy", "method": {"name": "r²SCAN", "program": "dft", "known_error": "On alloys and other crystals with few anions or none in our tests, it missed measured formation enthalpies by 0.05 eV per atom and volumes by 1.5% on average. Its competing phases and elements may have used any of our builds. Put on one zero, their energies agreed within 0.13 meV per atom in nine of ten, but about one magnetic run in fifty ended in another state."}, "notes": ["A learned potential took the relaxation's first steps, and DFT finished it. No distortion of lower symmetry was looked for, except any that an order of spins or orbitals brings, so the crystal may be unstable against one.", "The values with spin–orbit coupling rest on a further run, with no atom moved. All the others leave it out.", "The hull is built from a list of measured and predicted phases of these elements, in the same method. Most of those were relaxed by a learned potential and then loosely by DFT, which in a few left the potential's cell as it was.", "In our tests the cohesive energies of 22 transition metals missed by 0.4 eV per atom on average, and a compound carries its elements' errors in proportion.", "The states at the Fermi level are averaged over about 0.1 eV.", "A label such as Cu1 counts that element's sites, in the structure's order.", "Our list of phases has no other structure of this formula, so none was compared."], "structure": {"cell": {"a": 4.475, "c": 6.337}, "sites": [["Zr", "2g", 0, 0.5, 0.2497], ["Pd", "1a", 0, 0, 0], ["Pt", "1c", 0.5, 0.5, 0.5], ["Cu", "1b", 0.5, 0.5, 0], ["Cu", "1d", 0, 0, 0.5], ["Al", "2g", 0, 0.5, 0.7507]], "relaxed_in": "r²SCAN", "before_relaxation": {"source": "a calculated one from the Open Quantum Materials Database", "space_group": "P-4m2", "cell": {"a": 4.501, "c": 6.374}, "sites": [["Zr", "2g", 0, 0.5, 0.2502], ["Pd", "1a", 0, 0, 0], ["Pt", "1c", 0.5, 0.5, 0.5], ["Cu", "1b", 0.5, 0.5, 0], ["Cu", "1d", 0, 0, 0.5], ["Al", "2g", 0, 0.5, 0.7517]]}}, "values": {"formation_energy_eV_per_atom": -0.709, "energy_above_hull_meV_per_atom": 51, "cohesive_energy_eV_per_atom": 5.23, "band_gap_eV": 0.0, "states_at_fermi_level_per_eV_per_atom": 0.37, "unenhanced_sommerfeld_coefficient_mJ_per_K2_per_mol_of_atoms": 0.88, "density_g_per_cm3": 8.7, "volume_Å3_per_atom": 15.86, "magnetic_order": "none", "formation_energy_with_spin_orbit_eV_per_atom": -0.706, "band_gap_with_spin_orbit_eV": 0.0, "states_at_fermi_level_with_spin_orbit_per_eV_per_atom": 0.38, "dimensions_of_bonding": 3, "is_polar": false, "nearest_neighbours_Å": {"Cu–Al": 2.74, "Pd–Al": 2.74, "Zr–Cu": 2.74, "Zr–Pd": 2.74, "Zr–Pt": 2.74}, "neighbours": {"Zr": "2 Pd at 2.74 Å, 4 Cu at 2.74 Å, 2 Pt at 2.74 Å and 6 Al (5 at 3.16 and 1 at 3.18 Å)", "Pd": "4 Al at 2.74 Å, 4 Zr at 2.74 Å and 6 Cu (4 at 3.16 and 2 at 3.17 Å)", "Pt": "4 Zr at 2.74 Å, 4 Al at 2.74 Å and 6 Cu (4 at 3.16 and 2 at 3.17 Å)", "Cu1": "4 Al at 2.74 Å, 4 Zr at 2.74 Å, 4 Pd at 3.16 Å and 2 Pt at 3.17 Å", "Cu2": "4 Zr at 2.74 Å, 4 Al at 2.74 Å, 4 Pt at 3.16 Å and 2 Pd at 3.17 Å", "Al": "2 Pd at 2.74 Å, 4 Cu at 2.74 Å, 2 Pt at 2.74 Å and 6 Zr (5 at 3.16 and 1 at 3.18 Å)"}, "lowest_mixture_of_other_formulas": [{"formula": "Zr3PdPt2Al3", "space_group": "P-62m", "share_of_atoms": 0.46, "formation_energy_eV_per_atom": -1.028, "structure_is_from": "OQMD"}, {"formula": "ZrPdCu4", "space_group": "F-43m", "share_of_atoms": 0.239, "formation_energy_eV_per_atom": -0.342, "structure_is_from": "OQMD"}, {"formula": "Zr6Cu16Al7", "space_group": "Fm-3m", "share_of_atoms": 0.165, "formation_energy_eV_per_atom": -0.39, "structure_is_from": "the Materials Project"}, {"formula": "PdAl", "space_group": "P2_13", "share_of_atoms": 0.068, "formation_energy_eV_per_atom": -0.926, "structure_is_from": "the Materials Project"}, {"formula": "ZrPtAl", "space_group": "P-62c", "share_of_atoms": 0.068, "formation_energy_eV_per_atom": -1.139, "structure_is_from": "the Materials Project"}], "energy_above_that_mixture_meV_per_atom": 51}, "notes_on_the_results": {"notes": ["The formation energy is relative to ω-Zr (lower in r²SCAN than its usual form), fcc Pd (ferromagnetic in r²SCAN, unlike the real metal; the moments lower that metal by about 10 meV per Pd atom), fcc Pt, fcc Cu and fcc Al.", "No lower state came from starting with parallel spins."]}, "run_times": {"relaxation_and_ground_state": ["The learned potential PET-MAD, first guess at the structure, which DFT may not use (8 atoms): 12 s on 4 vCPUs (AMD EPYC).", "r²SCAN single point, 5 runs (8 atoms): from 12 s (256 k-points, light settings) to 23 s (720 k-points) on 4 vCPUs (AMD EPYC), summing to 83 s.", "r²SCAN relaxation (8 atoms, 294 k-points, 4 steps): 19 s on 4 vCPUs (AMD EPYC).", "r²SCAN single point with band energies (8 atoms, 384 k-points, bands at 186 k-points): 24 s on 4 vCPUs (AMD EPYC).", "r²SCAN single point with density of states (8 atoms, 245 k-points, 1,960-point k-mesh for the density of states): 22 s on 4 vCPUs (AMD EPYC).", "r²SCAN+SOC single point with density of states (8 atoms, 245 k-points, 1,960-point k-mesh for the density of states): 31 s on 16 vCPUs (AMD EPYC).", "Together these used 19 vCPU-minutes."]}}